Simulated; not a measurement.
{"formula": "Zr2(PO4)2(SeO4)", "space_group": "Cc", "property": "large polarons", "method": {"name": "r²SCAN, by Fröhlich's model and Feynman's solution of it, from the band masses, the Born charges and the vibrations at Γ", "program": "dft", "known_error": "In our tests on six simple semiconductors and halides, the electrons' coupling lay within 20% of the value that follows from measurements in five (listed by Devreese, arXiv:cond-mat/0004497) and was half of it in CuCl (whose measured phonon we took from memory), and holes, edges of d or f bands and compounds of Pb, Bi or Po weren't tested."}, "notes": ["Spin–orbit coupling is left out. Where an edge is made of the levels of Se, other than s levels, it can change that carrier's mass severalfold, and the other values change with the mass.", "Masses are in electron masses, at the polar phonons' energy from each band edge, and α is the Fröhlich coupling. The model leaves out short-range forces, which can trap a carrier whatever its α.", "Here k is in the reciprocal vectors of the cell that is given.", "The remaining notes are on the crystal's structure and ground state.", "The gap in r²SCAN is typically 20 to 30% too narrow, by our tests."], "caution": "Some of these results are doubtful; see the notes after them.", "structure": {"cell": {"a": 15.538, "b": 9.019, "c": 9.275, "beta": 124.07}, "sites": [["Zr", "4a", 0, 0.2306, 0], ["Zr", "4a", 0.2155, 0.2543, 0.6441], ["P", "4a", 0.1124, 0.0274, 0.8272], ["P", "4a", 0.2472, 0.3933, 0.3257], ["Se", "4a", 0.4588, 0.0964, 0.8075], ["O", "4a", 0.0332, 0.068, 0.1702], ["O", "4a", 0.0485, 0.1234, 0.8715], ["O", "4a", 0.0617, 0.3231, 0.4692], ["O", "4a", 0.1473, 0.3209, 0.1747], ["O", "4a", 0.1702, 0.1279, 0.7764], ["O", "4a", 0.1859, 0.072, 0.4809], ["O", "4a", 0.2422, 0.4389, 0.7904], ["O", "4a", 0.2549, 0.368, 0.4967], ["O", "4a", 0.3447, 0.3296, 0.3446], ["O", "4a", 0.3646, 0.1668, 0.8156], ["O", "4a", 0.463, 0.0821, 0.3317], ["O", "4a", 0.4433, 0.127, 0.6218]], "relaxed_in": "r²SCAN", "starting_structure": "a guess, made by putting other elements into another crystal's structure, and relaxing or resizing it with learned potentials"}, "values": {"electron_frohlich_coupling": null, "electron_polaron_binding_meV": null, "electron_polaron_mass_m_e": null, "hole_frohlich_coupling": null, "hole_polaron_binding_meV": null, "hole_polaron_mass_m_e": null, "mean_longitudinal_polar_phonon_meV": null}, "ground_state": {"method": "r²SCAN", "program": "dft", "energy_above_hull_meV_per_atom": 0, "magnetic_order": "none"}, "notes_on_the_results": {"notes": ["A vibration at Γ is too near zero to tell whether the crystal would distort. It lies at 22i cm⁻¹, and its kinetic energy is 97% O.", "ε∞ is 2.86. What follows is for the undistorted crystal, and leaves out any vibration that stays imaginary with the long wave's own field. By the others, 1/ε∞ − 1/ε₀, as a mean over directions, is 0.231. The longitudinal polar modes that screen most lie between 46 and 148 meV. One mean stands for them only roughly. Of all this, only ε∞ counts as a value.", "Electrons, at the zone-boundary point k = (1, 0, 0): the conductivity mass is 1.4, and α uses ⟨√m⟩² = 1.8. Summed over the polar modes, α is 4.24, and with a mean phonon of 77 meV the length √(ħ/2mω) is 5.3 Å. The polaron is bound by 349 meV, and its mass is 6.2. With the band's anisotropy, the coupling is taken to add to the polaron's mass as α = 5.21 would in a round band. By direction and band, the masses run from about 0.71 to 3.8 or more, so one mass stands for them only roughly. So heavy a carrier, with so short a length, may really be a small polaron, which this model doesn't describe. Another valley at Γ, 0.09 eV further from the gap, is left out. None of these numbers for the electrons counts as a value, since the crystal may distort.", "Holes, at the zone-boundary point k = (1, 0, 0): the conductivity mass is 4.7, and α uses ⟨√m⟩² = 6.5. Summed over the polar modes, α is 8.15, and with a mean phonon of 77 meV the length √(ħ/2mω) is 2.8 Å. The polaron is bound by 767 meV, and its mass is 710. With the band's anisotropy, the coupling is taken to add to the polaron's mass as α = 10.58 would in a round band. By direction and band, the masses run from about 2.3 to 23 or more, so one mass stands for them only roughly. The polaron's binding and mass are unsure, since so strongly coupled a carrier may well trap itself and hop, which a large polaron's model doesn't describe. None of these numbers for the holes counts as a value, since the crystal may distort."]}, "run_times": {"this_property": ["r²SCAN DFPT Γ-point phonons, permittivity and Born charges with their ground state (34 atoms, 16 k-points, further k-points of its own for the field's response): 3.1 min on 16 vCPUs (Intel Xeon).", "r²SCAN single point with band energies (34 atoms, 16 k-points, bands at 105 k-points): 1.7 min on 16 vCPUs (Intel Xeon).", "r²SCAN single point with band energies, 3 runs (34 atoms, 16 k-points, bands at 5 k-points): 45 to 64 s each on 4 vCPUs (Intel Xeon), summing to 2.8 min.", "Together these used 89 vCPU-minutes."]}}